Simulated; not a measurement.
{"formula": "C12H9ClN4O3", "space_group": "Cc", "property": "spin–orbit splittings at the band edges", "method": {"name": "r²SCAN with spin–orbit coupling", "program": "dft", "known_error": "In our tests on 11 semiconductors with no atom heavier than tellurium, r²SCAN's split-off energies were typically 5% under the measured ones (in Carrier and Wei, arXiv:cond-mat/0403409), while its gaps are usually too narrow, and its spin splittings have had only one test against measurement (Sakano et al., arXiv:1205.3005)."}, "notes": ["The bands, and so the gap, were made self-consistent with spin–orbit coupling, with no atom moved.", "Coordinates of k are in the reciprocal axes of the conventional cell.", "The remaining notes are on the crystal's structure and ground state.", "In a crystal of molecules, the gap in r²SCAN+rVV10 was typically 35 to 45% narrower than by G₀W₀ in our tests."], "structure": {"cell": {"a": 4.529, "b": 24.606, "c": 11.122, "beta": 95.46}, "sites": [["C", "4a", 0, 0.0011, 0], ["C", "4a", 0.0257, 0.271, 0.9328], ["C", "4a", 0.0298, 0.0555, 0.0344], ["C", "4a", 0.0501, 0.256, 0.7181], ["C", "4a", 0.1898, 0.0888, 0.9626], ["C", "4a", 0.2194, 0.3139, 0.9296], ["C", "4a", 0.2442, 0.2988, 0.7145], ["C", "4a", 0.275, 0.0124, 0.8403], ["C", "4a", 0.3121, 0.0674, 0.8635], ["C", "4a", 0.3329, 0.3283, 0.8203], ["C", "4a", 0.4102, 0.4221, 0.644], ["C", "4a", 0.4414, 0.2581, 0.3271], ["H", "4a", 0.2207, 0.1314, 0.9851], ["H", "4a", 0.2827, 0.337, 1.0109], ["H", "4a", 0.3276, 0.1066, 0.2018], ["H", "4a", 0.3256, 0.3103, 0.6299], ["H", "4a", 0.3751, 0.0069, 0.2663], ["H", "4a", 0.4362, 0.093, 0.8071], ["H", "4a", 0.4367, 0.2398, 0.5164], ["H", "4a", 0.4804, 0.2666, 0.137], ["H", "4a", 0.5395, 0.3993, 0.8849], ["O", "4a", 0.1437, 0.3148, 0.4266], ["O", "4a", 0.157, 0.4301, 0.6702], ["O", "4a", 0.1628, 0.3269, 0.2342], ["N", "4a", 0.0326, 0.1303, 0.3201], ["N", "4a", 0.1063, 0.1101, 0.2111], ["N", "4a", 0.1201, 0.0202, 0.4075], ["N", "4a", 0.238, 0.3024, 0.3292], ["Cl", "4a", 0.3085, 0.4551, 0.0831]], "relaxed_in": "r²SCAN+rVV10", "starting_structure": "a measured one from the Crystallography Open Database"}, "values": {"r²SCAN_gap_without_the_coupling_eV": 2.17, "r²SCAN_gap_with_the_coupling_eV": 2.17, "valence_top_at": "zone-boundary point k = (0.5, 0.5, 0)", "conduction_bottom_at": "near k = (0.5, 0, −0.42)", "valence_spin_splitting_meV": 0, "valence_spin_splitting_coefficient_α_eV_Å": "under 0.05", "conduction_spin_splitting_meV": 0}, "ground_state": {"method": "r²SCAN+rVV10", "program": "dft", "energy_above_hull_meV_per_atom": 389, "magnetic_order": "none"}, "notes_on_the_results": {"notes": ["Without the coupling, neither edge is a threefold level that lies clear of the other bands, so no split-off energy is given.", "Spins at the valence edge: the band's two branches lie within 1 meV of each other. Near the zone-boundary point k = (0.5, 0.5, 0) they have no splitting that is linear in k, or one with a coefficient under 0.05 eV Å.", "Spins at the conduction edge: the band's two branches lie within 1 meV of each other. The edge lies 0.136 Å⁻¹ from the zone-boundary point k = (0.5, 0.5, −0.5), where time reversal makes them meet, and 1.1 meV lower than the band there. That is more than the splitting, so the edge has been moved by something else, and no linear coefficient describes it."]}, "run_times": {"this_property": ["r²SCAN single point, 2 runs (58 atoms): 11 s (20 k-points) and 16 s (81 k-points) on 16 vCPUs (AMD EPYC).", "r²SCAN single point with band energies, 3 runs (58 atoms, 20 k-points): from 20 s (bands at 65 k-points) to 34 s (bands at 71 k-points) on 16 vCPUs (AMD EPYC), summing to 76 s.", "r²SCAN+SOC single point with band energies (58 atoms, 20 k-points, with a search for the band edges over many further k-points): 5.0 min on 16 vCPUs (Intel Xeon).", "Together these used 1.8 vCPU-hours."]}}